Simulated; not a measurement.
{"formula": "YZnPO", "space_group": "R-3m", "property": "orbital make-up of the electronic states", "method": {"name": "r²SCAN, with Löwdin's projections of the states", "program": "our DFT code", "known_error": "In our tests on 61 crystals, our DFT code and VASP agreed within 0.05 eV on a centre and 1 point on a share nine times in ten, but another choice of orbitals often changes a share by 10 to 60% of itself, and typically moves a centre by 0.1 eV, or by 0.3 for an early metal's d and 0.7 for a metal's p."}, "notes": ["Our DFT code projects the states on free atoms' orbitals, made orthogonal by Löwdin's method, and our own script averages over energy, so counts and shares are approximate.", "A shell's centre is the mean energy of the middle 80% of its filled states, over all its element's atoms, and its marks are the means around their 10% and 90% points. Its count includes its share of the bonds, so a formally empty shell has one too.", "What a shell has below the lowest energy that is counted, as in the 2s bands of N, O and F, is left out, so its count can be short.", "In our tests against measurement (in arXiv:1505.05245 and arXiv:2007.11150), r²SCAN put the d states of Zn and Cd 1.6 to 3.2 eV too high.", "Energies are from the valence-band top, and states are counted down to −12 eV, or −17 for Zn 3d. A shell may have gaps between its marks, so its centre is a mean and needn't be a level. Weight in a distant band can pull a mark far out, and the centre too.", "The shares of the highest filled and the lowest empty state are means over any states that are degenerate with them. Those within 0.3 eV can differ, since a flatter band nearby can outweigh that state.", "The rest of the states lies in shells that aren't named, such as most elements' outer s, or in no orbital, as between the atoms. Most metals' empty p shells aren't projected on, so their neighbours' counts and shares take in part of that weight.", "The d shell of Y is wide enough to take in part of the neighbours' states, so its weight in the filled states can be too high.", "The remaining notes are on the crystal's structure and ground state.", "The gap in r²SCAN is typically 20 to 30% too narrow, by our tests."], "caution": "The crystal's structure or ground state is in some doubt; see the notes after the results.", "values": {"filled_shells": {"Y 4d": {"electrons_per_atom": 1.4, "centre_eV": -4.58, "lower_mark_eV": -7.6, "upper_mark_eV": -2.0}, "Zn 3d": {"electrons_per_atom": 10.0, "centre_eV": -7.48, "lower_mark_eV": -7.8, "upper_mark_eV": -6.9}, "P 3p": {"electrons_per_atom": 4.6, "centre_eV": -3.03, "lower_mark_eV": -6.4, "upper_mark_eV": -1.1}, "O 2p": {"electrons_per_atom": 4.9, "centre_eV": -4.46, "lower_mark_eV": -5.4, "upper_mark_eV": -3.2}}, "shares_within_0.3_eV_of_the_valence_band_top_percent": {"P 3p": 83, "Y 4d": 6, "Zn 3d": 5, "O 2p": 3, "the rest": 3}, "shares_within_0.3_eV_of_the_conduction_band_bottom_percent": {"Y 4d": 64, "O 2p": 7, "P 3p": 4, "the rest": 25}, "shares_of_the_highest_filled_state_percent": {"P 3p": 86, "Zn 3d": 6, "O 2p": 4, "Y 4d": 3, "the rest": 2}, "shares_of_the_lowest_empty_state_percent": {"Y 4d": 79, "O 2p": 7, "P 3p": 1, "the rest": 13}}, "structure": {"cell": {"a": 3.875, "c": 30.299}, "sites": [["Y", "6c", 0, 0, 0.1203], ["Zn", "6c", 0, 0, 0.3037], ["P", "6c", 0, 0, 0.3877], ["O", "6c", 0, 0, 0.1945]], "relaxed_in": "r²SCAN", "starting_structure": "a calculated one from the Materials Project"}, "ground_state": {"method": "r²SCAN", "program": "our DFT code", "energy_above_hull_meV_per_atom": 0, "magnetic_order": "none"}, "notes_on_the_results": {"notes": ["The remaining notes are on the crystal's structure and ground state.", "Learned potentials relaxed some other structures of this formula and put them higher, and DFT didn't calculate them, so one may still be lower."]}, "run_times": {"this_property": ["Our DFT code, r²SCAN single point with density of states (8 atoms, 8×8×8 k-mesh, 17×17×17 k-mesh for the density of states): 17 s on 16 vCPUs (AMD EPYC)."]}}